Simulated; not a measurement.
{"series": "A free film of a compound in the phase antipolar orthorhombic (Pbca) with (211) faces, 2 layers of cations thick, at its crystal's own lattice, bare", "what_changes": "the compound", "about": "These values are gathered from the members' own records, and the series may have further members that aren't given here. A pair of members is compared in the methods that have both. The methods disagree on it if two put it in opposite orders, each by more than any stated margin, and it's otherwise too close to tell if one is within that margin. Signs are counted likewise. A percentage is null where the mean size is within the margin. Agreement between methods doesn't show that they're right.", "quantities": [{"quantity": "the mean surface energy of its two faces, in J/m²", "methods_and_checks": ["Single points, in VASP unless another code is named, on r²SCAN+rVV10 structures that the learned potential PET-MAD searched, at 0 K with static nuclei. One-shot HSE06 is HSE06's energy and levels on r²SCAN+rVV10's orbitals, without self-consistency. r²SCAN+rVV10's bare surface energies, as means over Wulff shapes, against 17 measured on oxides, nearly all by calorimetry on powders: 28% off on average (our mark is 25%), and 7 are too large in size; the changes between them are 79% off (mark 50%), and 37 of 49 go the right way. This missed our marks. The measurements disagree too: monoclinic ZrO2 has 3.45 J/m² by its heat of solution (Radha et al., 2009), and 1.93 by that of adsorbing water (Drazin and Castro, 2015). r²SCAN+rVV10's shifts of the outer atoms, against 18 from diffraction on TiO2, Al2O3, MgO and ZnO: 64% off on average (our mark is 40%), and 12 are too large in size; 16 of 18 have the right sign. This missed our marks. A search with twice the effort, from another seed, found a lower form, by over 0.02 J/m², in 0 of 40 bare films that keep their phase. The largest gain was 0.00 J/m², or 0% of their mean surface energy. The records give the forms so found, but a film with no such start may have missed as much."], "members": [{"member": "HfO2", "note": "A film that we count as having left this phase is 0.06 J/m² lower in r²SCAN+rVV10.", "r²SCAN+rVV10": 1.621, "r²SCAN": 1.375, "PBEsol": 1.296, "LDA": 1.544, "one-shot HSE06": 1.24}, {"member": "ZrO2", "note": "A film that we count as having left this phase is 0.06 J/m² lower in r²SCAN+rVV10.", "r²SCAN+rVV10": 1.465, "r²SCAN": 1.239, "PBEsol": 1.189, "LDA": 1.429, "one-shot HSE06": 1.145}, {"member": "Hf0.5Zr0.5O2", "note": "A film that we count as having left this phase is 0.06 J/m² lower in r²SCAN+rVV10.", "r²SCAN+rVV10": 1.539, "r²SCAN": 1.303, "PBEsol": 1.24, "LDA": 1.484, "one-shot HSE06": 1.191}], "agreement": {"margin": 0.02, "all methods": {"on_each_member's_sign": {"agree": 3, "disagree": 0}, "on_each_pair's_order": {"agree": 3, "disagree": 0}}, "r²SCAN against r²SCAN+rVV10": {"on_each_member's_sign": {"agree": 3, "disagree": 0}, "on_each_pair's_order": {"agree": 3, "disagree": 0}, "mean_difference": -0.236, "mean_absolute_difference_as_percent_of_the_mean_size": 15.3, "mean_absolute_difference_in_changes_between_members_as_percent_of_their_mean_size": 12.8}, "PBEsol against r²SCAN+rVV10": {"on_each_member's_sign": {"agree": 3, "disagree": 0}, "on_each_pair's_order": {"agree": 3, "disagree": 0}, "mean_difference": -0.3, "mean_absolute_difference_as_percent_of_the_mean_size": 19.5, "mean_absolute_difference_in_changes_between_members_as_percent_of_their_mean_size": 31.4}, "LDA against r²SCAN+rVV10": {"on_each_member's_sign": {"agree": 3, "disagree": 0}, "on_each_pair's_order": {"agree": 3, "disagree": 0}, "mean_difference": -0.056, "mean_absolute_difference_as_percent_of_the_mean_size": 3.6, "mean_absolute_difference_in_changes_between_members_as_percent_of_their_mean_size": 26.3}, "one-shot HSE06 against r²SCAN+rVV10": {"on_each_member's_sign": {"agree": 3, "disagree": 0}, "on_each_pair's_order": {"agree": 3, "disagree": 0}, "mean_difference": -0.35, "mean_absolute_difference_as_percent_of_the_mean_size": 22.7, "mean_absolute_difference_in_changes_between_members_as_percent_of_their_mean_size": 39.1}}}, {"quantity": "the film's energy over the compound's usual crystal, in meV per cation", "methods_and_checks": ["Single points, in VASP unless another code is named, on r²SCAN+rVV10 structures that the learned potential PET-MAD searched, at 0 K with static nuclei. One-shot HSE06 is HSE06's energy and levels on r²SCAN+rVV10's orbitals, without self-consistency. r²SCAN+rVV10's bare surface energies, as means over Wulff shapes, against 17 measured on oxides, nearly all by calorimetry on powders: 28% off on average (our mark is 25%), and 7 are too large in size; the changes between them are 79% off (mark 50%), and 37 of 49 go the right way. This missed our marks. The measurements disagree too: monoclinic ZrO2 has 3.45 J/m² by its heat of solution (Radha et al., 2009), and 1.93 by that of adsorbing water (Drazin and Castro, 2015). r²SCAN+rVV10's shifts of the outer atoms, against 18 from diffraction on TiO2, Al2O3, MgO and ZnO: 64% off on average (our mark is 40%), and 12 are too large in size; 16 of 18 have the right sign. This missed our marks. A search with twice the effort, from another seed, found a lower form, by over 0.02 J/m², in 0 of 40 bare films that keep their phase. The largest gain was 0.00 J/m², or 0% of their mean surface energy. The records give the forms so found, but a film with no such start may have missed as much."], "members": [{"member": "HfO2", "note": "A film that we count as having left this phase is 0.06 J/m² lower in r²SCAN+rVV10.", "r²SCAN+rVV10": 1155.6, "r²SCAN": 1003.9, "PBEsol": 946.7, "LDA": 1106.3, "one-shot HSE06": 922.3}, {"member": "ZrO2", "note": "A film that we count as having left this phase is 0.06 J/m² lower in r²SCAN+rVV10.", "r²SCAN+rVV10": 1061.6, "r²SCAN": 920.1, "PBEsol": 886.0, "LDA": 1041.6, "one-shot HSE06": 867.7}, {"member": "Hf0.5Zr0.5O2", "note": "A film that we count as having left this phase is 0.06 J/m² lower in r²SCAN+rVV10.", "r²SCAN+rVV10": 1105.0, "r²SCAN": 958.4, "PBEsol": 914.1, "LDA": 1071.8, "one-shot HSE06": 893.2}], "agreement": {"margin": 3.0, "all methods": {"on_each_member's_sign": {"agree": 3, "disagree": 0}, "on_each_pair's_order": {"agree": 3, "disagree": 0}}, "r²SCAN against r²SCAN+rVV10": {"on_each_member's_sign": {"agree": 3, "disagree": 0}, "on_each_pair's_order": {"agree": 3, "disagree": 0}, "mean_difference": -147.0, "mean_absolute_difference_as_percent_of_the_mean_size": 13.2, "mean_absolute_difference_in_changes_between_members_as_percent_of_their_mean_size": 10.9}, "PBEsol against r²SCAN+rVV10": {"on_each_member's_sign": {"agree": 3, "disagree": 0}, "on_each_pair's_order": {"agree": 3, "disagree": 0}, "mean_difference": -192.0, "mean_absolute_difference_as_percent_of_the_mean_size": 17.3, "mean_absolute_difference_in_changes_between_members_as_percent_of_their_mean_size": 35.4}, "LDA against r²SCAN+rVV10": {"on_each_member's_sign": {"agree": 3, "disagree": 0}, "on_each_pair's_order": {"agree": 3, "disagree": 0}, "mean_difference": -34.2, "mean_absolute_difference_as_percent_of_the_mean_size": 3.1, "mean_absolute_difference_in_changes_between_members_as_percent_of_their_mean_size": 31.2}, "one-shot HSE06 against r²SCAN+rVV10": {"on_each_member's_sign": {"agree": 3, "disagree": 0}, "on_each_pair's_order": {"agree": 3, "disagree": 0}, "mean_difference": -213.0, "mean_absolute_difference_as_percent_of_the_mean_size": 19.2, "mean_absolute_difference_in_changes_between_members_as_percent_of_their_mean_size": 41.9}}}, {"quantity": "the film's gap, in eV", "methods_and_checks": ["Single points, in VASP unless another code is named, on r²SCAN+rVV10 structures that the learned potential PET-MAD searched, at 0 K with static nuclei. One-shot HSE06 is HSE06's energy and levels on r²SCAN+rVV10's orbitals, without self-consistency. The crystals' ionisation energies in HSE06, one-shot or self-consistent, against 9 from photoemission on oxides and GaN: 7% off on average (our mark is 10%), and 3 are too large in size; the changes between them are 71% off (mark 50%), and 24 of 27 go the right way. This missed our marks. A search with twice the effort, from another seed, found a lower form, by over 0.02 J/m², in 0 of 40 bare films that keep their phase. The largest gain was 0.00 J/m², or 0% of their mean surface energy. The records give the forms so found, but a film with no such start may have missed as much. One-shot gaps are wider than self-consistent ones by 10% in TiO2, 32% in CeO2, and within 5% of them in our other compounds that had both."], "members": [{"member": "HfO2", "note": "A film that we count as having left this phase is 0.06 J/m² lower in r²SCAN+rVV10.", "r²SCAN+rVV10": 4.31, "one-shot HSE06": 5.52}, {"member": "ZrO2", "note": "A film that we count as having left this phase is 0.06 J/m² lower in r²SCAN+rVV10.", "r²SCAN+rVV10": 3.99, "one-shot HSE06": 5.19}, {"member": "Hf0.5Zr0.5O2", "note": "A film that we count as having left this phase is 0.06 J/m² lower in r²SCAN+rVV10.", "r²SCAN+rVV10": 4.08, "one-shot HSE06": 5.29}], "agreement": {"margin": 0.05, "one-shot HSE06 against r²SCAN+rVV10": {"on_each_member's_sign": {"agree": 3, "disagree": 0}, "on_each_pair's_order": {"agree": 3, "disagree": 0}, "mean_difference": 1.21, "mean_absolute_difference_as_percent_of_the_mean_size": 29.2, "mean_absolute_difference_in_changes_between_members_as_percent_of_their_mean_size": 3.1}}}, {"quantity": "the crystal's ionisation energy through the film's faces, as their mean, in eV", "methods_and_checks": ["Single points, in VASP unless another code is named, on r²SCAN+rVV10 structures that the learned potential PET-MAD searched, at 0 K with static nuclei. One-shot HSE06 is HSE06's energy and levels on r²SCAN+rVV10's orbitals, without self-consistency. The crystals' ionisation energies in HSE06, one-shot or self-consistent, against 9 from photoemission on oxides and GaN: 7% off on average (our mark is 10%), and 3 are too large in size; the changes between them are 71% off (mark 50%), and 24 of 27 go the right way. This missed our marks. A search with twice the effort, from another seed, found a lower form, by over 0.02 J/m², in 0 of 40 bare films that keep their phase. The largest gain was 0.00 J/m², or 0% of their mean surface energy. The records give the forms so found, but a film with no such start may have missed as much. One-shot gaps are wider than self-consistent ones by 10% in TiO2, 32% in CeO2, and within 5% of them in our other compounds that had both."], "members": [{"member": "HfO2", "note": "A film that we count as having left this phase is 0.06 J/m² lower in r²SCAN+rVV10.", "r²SCAN+rVV10": 7.47, "one-shot HSE06": 8.23}, {"member": "ZrO2", "note": "A film that we count as having left this phase is 0.06 J/m² lower in r²SCAN+rVV10.", "r²SCAN+rVV10": 7.3, "one-shot HSE06": 8.06}, {"member": "Hf0.5Zr0.5O2", "note": "A film that we count as having left this phase is 0.06 J/m² lower in r²SCAN+rVV10.", "r²SCAN+rVV10": 7.37, "one-shot HSE06": 8.13}], "agreement": {"margin": 0.05, "one-shot HSE06 against r²SCAN+rVV10": {"on_each_member's_sign": {"agree": 3, "disagree": 0}, "on_each_pair's_order": {"agree": 3, "disagree": 0}, "mean_difference": 0.76, "mean_absolute_difference_as_percent_of_the_mean_size": 10.3, "mean_absolute_difference_in_changes_between_members_as_percent_of_their_mean_size": 0.0}}}, {"quantity": "the mean surface stress, in N/m", "methods_and_checks": ["Single points, in VASP unless another code is named, on r²SCAN+rVV10 structures that the learned potential PET-MAD searched, at 0 K with static nuclei. One-shot HSE06 is HSE06's energy and levels on r²SCAN+rVV10's orbitals, without self-consistency. It hasn't been checked against measurements. A search with twice the effort, from another seed, found a lower form, by over 0.02 J/m², in 0 of 40 bare films that keep their phase. The largest gain was 0.00 J/m², or 0% of their mean surface energy. The records give the forms so found, but a film with no such start may have missed as much."], "members": [{"member": "HfO2", "note": "A film that we count as having left this phase is 0.06 J/m² lower in r²SCAN+rVV10.", "r²SCAN+rVV10": 3.98}, {"member": "ZrO2", "note": "A film that we count as having left this phase is 0.06 J/m² lower in r²SCAN+rVV10.", "r²SCAN+rVV10": 3.62}, {"member": "Hf0.5Zr0.5O2", "note": "A film that we count as having left this phase is 0.06 J/m² lower in r²SCAN+rVV10.", "r²SCAN+rVV10": 3.81}]}]}